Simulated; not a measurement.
{"formula": "Na3GaP2", "space_group": "Ibam", "property": "orbital make-up of the electronic states", "method": {"name": "r²SCAN, with Löwdin's projections of the states", "program": "our DFT code", "known_error": "In our tests on 61 crystals, our DFT code and VASP agreed within 0.05 eV on a centre and 1 point on a share nine times in ten, but another choice of orbitals often changes a share by 10 to 60% of itself, and typically moves a centre by 0.1 eV, or by 0.3 for an early metal's d and 0.7 for a metal's p."}, "notes": ["Our DFT code projects the states on free atoms' orbitals, made orthogonal by Löwdin's method, and our own script averages over energy, so counts and shares are approximate.", "A shell's centre is the mean energy of the middle 80% of its filled states, over all its element's atoms, and its marks are the means around their 10% and 90% points. Its count includes its share of the bonds, so a formally empty shell has one too.", "Energies are from the valence-band top, and states are counted down to −17 eV. A shell may have gaps between its marks, so its centre is a mean and needn't be a level. Weight in a distant band can pull a mark far out, and the centre too.", "The shares of the highest filled and the lowest empty state are means over any states that are degenerate with them. Those within 0.3 eV can differ, since a flatter band nearby can outweigh that state.", "The remaining notes are on the crystal's structure and ground state.", "The gap in r²SCAN is typically 20 to 30% too narrow, by our tests."], "caution": "Some of these results are doubtful; see the notes after them.", "values": {"filled_shells": {"Ga 4s": {"electrons_per_atom": 1.0, "centre_eV": -6.74, "lower_mark_eV": -11.0, "upper_mark_eV": -4.2}, "Ga 4p": {"electrons_per_atom": 2.0, "centre_eV": null, "lower_mark_eV": null, "upper_mark_eV": -1.3}, "P 3p": {"electrons_per_atom": 4.3, "centre_eV": -1.5, "lower_mark_eV": -4.2, "upper_mark_eV": -0.2}}, "shares_within_0.3_eV_of_the_valence_band_top_percent": {"P 3p": 94, "Ga 4p": 1, "the rest": 5}, "shares_within_0.3_eV_of_the_conduction_band_bottom_percent": {"Ga 4s": 28, "P 3p": 19, "Ga 4p": 8, "the rest": 45}, "shares_of_the_highest_filled_state_percent": {"P 3p": 97, "Ga 4p": 1, "the rest": 3}, "shares_of_the_lowest_empty_state_percent": {"Ga 4s": 28, "P 3p": 15, "Ga 4p": 8, "the rest": 49}}, "structure": {"cell": {"a": 6.746, "b": 13.023, "c": 6.162}, "sites": [["Na", "4a", 0, 0, 0.25], ["Na", "8j", 0.1881, 0.3117, 0], ["Ga", "4b", 0.5, 0, 0.25], ["P", "8j", 0.1991, 0.601, 0]], "relaxed_in": "r²SCAN", "starting_structure": "a calculated one, made by putting other elements into a structure from the Materials Project or the Crystallography Open Database and relaxing it with the learned potential PET-OMat"}, "ground_state": {"method": "r²SCAN", "program": "our DFT code", "energy_above_hull_meV_per_atom": 0, "magnetic_order": "none"}, "notes_on_the_results": {"notes": ["Part of Ga 4p lies far down, among the s bands, which pull its lower mark down to −9.7 eV, and can pull its centre too, which comes out at −4.68 eV, so neither is given as a value.", "The rest of the states lies in shells that aren't named, such as most elements' outer s, or in no orbital, as between the atoms. At the conduction-band bottom it is so large that the named shells are a poor description. Most metals' empty p shells aren't projected on, so their neighbours' counts and shares take in part of that weight."]}, "run_times": {"this_property": ["Our DFT code, r²SCAN single point with density of states (12 atoms, 5×5×5 k-mesh, 10×10×10 k-mesh for the density of states): 13 s on 16 vCPUs (AMD EPYC)."]}}